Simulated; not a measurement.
{"fragment": "CCHCHCHCCCH2CO", "formula": "C8H5O", "face": "Rh(211)", "about": "Part of a network of reactions for the thermal atomic layer deposition of Rh on itself. The slab was cut from the crystal at rev-vdW-DF2's lattice (a = 3.811 Å), and is 8.4 Å thick, with its lowest 50% of atoms held. It has (111) terraces three atoms wide, between (100) steps. In rev-vdW-DF2's tests of this slab with Cl, CO and an adatom, a finer k-mesh than the energies' moved an energy of adsorption by up to 0.02 eV (1.3%), a wider cell (where the site was the same) by 0.006 eV (0.4%), and more held layers by 0.03 eV (1.7%), where the percentages are of those energies' mean size. The clean slab has no moment in rev-vdW-DF2, but r²SCAN+rVV10 has a magnetic state that is 2 meV an atom lower, which isn't used.", "method": "Plane-wave PAW DFT. rev-vdW-DF2 made the structures and vibrations, from starts that learned potentials proposed, and r²SCAN+rVV10, optB88-vdW and RPBE are single points on those structures. optB88-vdW is close kin to rev-vdW-DF2, so their agreement shows little, and RPBE has no dispersion, so it binds large fragments too weakly. A star marks what is adsorbed. Each fragment is alone in its cell on a clean face, where a film that grows is crowded and rough. Energies are electronic, with no zero-point energy unless they say so. The slab is Rh72, with its lowest 36 atoms held, in a cell of 1.07 nm² by 25 Å, with a dipole correction. Its k-mesh is 2×2 shifted for structures and 3×3 for energies, which are extrapolated from a Gaussian smearing of 0.2 eV. Each energy had a search for lower electronic states. rev-vdW-DF2's also tested for a magnet, and the other methods have spin only where it found one. Free molecules and solids were relaxed in rev-vdW-DF2 too, in cells and meshes of their own, and each method has one cutoff for them and the slab. Atoms count as bonded within 1.22 times the sum of their covalent radii plus 0.1 Å, and hollows of different stacking aren't told apart. Wavenumbers are with the slab held still, so by the reduced mass the stretch of a bond to one of its atoms is too low, by up to about half where that atom is much the lighter.", "search": "The learned potential PET-MAD relaxed 112 starts, which were made by docking it at random sites. It then tried 96 changes to the lowest. Another learned potential relaxed 144 more starts. DFT relaxed 6 of the proposed structures.", "known_errors": ["Against 9 binding energies of H, O and small molecules on Ru, Rh and Ir, derived from measurements, the mean absolute error was 0.33 eV (29% of the mean size) in rev-vdW-DF2, 0.49 (43%) in r²SCAN+rVV10, 0.33 (29%) in optB88-vdW and 0.29 (25%) in RPBE. In rev-vdW-DF2, all of them were too strong. RPBE's error is mostly that of NH₃ and two alkanes, which it binds too weakly or not at all. In rev-vdW-DF2, 7 differences between them of over 0.2 eV (0.61 on average) were 25% off, and 100% had the right sign. So rev-vdW-DF2 missed our pass mark (0.2 eV and 25%, with differences under 50% off and 85% right in sign). Trends between faces are barely tested. No measured case had a halogen, a precursor or a large ligand, or was on Mo or a compound.", "A random 75 early fragments were searched again, about three times as hard and from another seed. In rev-vdW-DF2 that found a state over 0.1 eV lower (3% of a mean formation energy) in 6 of them, by at most 0.8 eV. The larger ones among them had had about 50 to 65 starts on PET-MAD, where later ones have 112."], "first_starts_that_became_something_else_on_PET-MAD": {"cyclo[C(O)CH(CHC)CHCCCH2]*": 6, "cyclo[C(O)CH(C)CHCHCCCH2]*": 2, "CH2CCCHCHCHC* + CO*": 2, "cyclo[C(O)CH(CHCHC)CCCH2]*": 2, "others": 6}, "formation_energy_eV": {"reaction": "8 CH4(g) + H2O(g) → CCHCHCHCCCH2CO* + 14.5 H2(g)", "rev-vdW-DF2": 7.34, "r²SCAN+rVV10": 8.11, "optB88-vdW": 7.55, "RPBE": 10.78, "range": "3.44 eV, 41% of their mean size (0.77 eV without RPBE)", "signs": "agree"}, "in_rev-vdW-DF2": {"bonded": "C to 3 Rh; C to 1 Rh (×3); C to 2 Rh (×3); O to 1 Rh", "bonds_to_the_slab_Å": {"C1–Rh(s)": [1.96, 1.98, 2.04], "C2–Rh(s)": [2.23], "C4–Rh(s)": [2.52], "C6–Rh(s)": [2.14], "C8–Rh(s)": [2.07, 2.11], "C9–Rh(s)": [2.05, 2.09], "C13–Rh(s)": [2.07, 2.14], "O14–Rh(s)": [2.16]}, "own_bonds_Å": {"C1–C2": 1.44, "C2–C4": 1.43, "C4–C6": 1.43, "C6–C8": 1.44, "C8–C9": 1.43, "C9–C10": 1.52, "C10–C13": 1.54, "C13–O14": 1.28}, "bader_charge_e": -1.01, "bader_charges_e": {"C1": -0.31, "C2": -0.07, "C4": -0.06, "C6": -0.07, "C8": -0.19, "C9": -0.17, "C10": 0.05, "C13": 0.57, "O14": -1.02}, "work_function_eV": {"clean": 5.15, "with_it": 4.54}, "d_band_centre_of_the_bonded_atoms_when_clean_eV": -1.76, "largest_move_of_a_slab_atom_Å": 0.33, "wavenumbers_cm-1": "149 169 192 209 235 250 295 312 317 363 374 416 464 508 530 539 564 643 750 758 813 848 879 916 942 985 1054 1097 1132 1158 1198 1268 1288 1333 1378 1397 1403 2891 2948 3028 3032 3081", "poses_and_their_eV_above_it_on_the_structures_mesh": [["C to 3 Rh; C to 1 Rh (×3); C to 2 Rh (×3); O to 1 Rh", 0.0], ["C to 3 Rh; C to 1 Rh (×4); C to 2 Rh (×2); O to 1 Rh", 0.01], ["C to 3 Rh; C to 1 Rh (×3); C to 2 Rh (×3); O to 1 Rh", 0.02], ["C to 3 Rh; C to 1 Rh (×4); C to 2 Rh (×2)", 0.09], ["C to 4 Rh; C to 1 Rh (×4); C to 3 Rh; C to 2 Rh", 0.14], ["C to 3 Rh; C to 1 Rh (×3); C to 2 Rh (×3); O to 1 Rh", 0.18]], "structure_Å": "C1 0.00 0.00 0.13; C2 -0.10 -0.92 1.23; H3 0.83 -1.25 1.70; C4 -1.32 -1.06 1.97; H5 -1.32 -1.71 2.85; C6 -2.41 -0.15 1.83; H7 -3.13 -0.09 2.67; C8 -2.59 0.75 0.73; C9 -3.47 1.87 0.65; C10 -3.34 3.01 1.64; H11 -4.31 3.49 1.83; H12 -2.90 2.67 2.60; C13 -2.41 4.07 1.00; O14 -1.74 4.88 1.74; Rh(s) -1.53 0.68 -1.04; Rh(s) 0.55 -1.04 -1.45; Rh(s) 0.94 1.56 -0.59; Rh(s) -0.87 -2.67 0.09; Rh(s) -3.13 -1.20 0.11; Rh(s) -3.62 2.39 -1.33; Rh(s) -5.08 0.69 0.02; Rh(s) -3.29 4.98 -0.64; Rh(s) -1.20 3.33 -0.60; Rh(s) -0.81 5.85 0.06"}, "run_times": ["a search for a fragment's poses with the learned potential PET-MAD (86 atoms): 740 s on 16 vCPUs (AMD EPYC).", "relaxations with a learned potential, and not DFT (86 atoms): 19 s on one shared H100.", "rev-vdW-DF2 relaxation of a slab, 7 runs (72 to 86 atoms): 34 to 432 s each on 16 vCPUs (AMD EPYC, Intel Xeon).", "rev-vdW-DF2 single point on a slab, with a search for lower electronic states, 4 runs (72 to 86 atoms): 25 to 1,112 s each on 16 vCPUs (AMD EPYC, Intel Xeon).", "r²SCAN+rVV10 single point on a slab, with a search for lower electronic states, 2 runs (72 to 86 atoms): 122 to 621 s each on 16 vCPUs (AMD EPYC, Intel Xeon).", "optB88-vdW single point on a slab, with a search for lower electronic states, 2 runs (72 to 86 atoms): 38 to 69 s each on 16 vCPUs (AMD EPYC).", "RPBE single point on a slab, with a search for lower electronic states, 2 runs (72 to 86 atoms): 29 to 44 s each on 16 vCPUs (AMD EPYC).", "rev-vdW-DF2 force constants of an adsorbate by finite differences in the DFT code, 3 runs (86 atoms): 431 to 512 s each on 16 vCPUs (AMD EPYC)."]}